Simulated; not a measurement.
{"formula": "Na4ReO5", "space_group": "P-1", "property": "magnetic ordering temperature, exchange couplings and magnons", "method": {"name": "r²SCAN fit to collinear orders' energies, with a classical Monte Carlo", "program": "The DFT code and UppASD 6.0.2", "known_error": "On insulators in our tests, it came within a quarter of the measured ordering temperature for 8 of 17, and was mostly too high."}, "notes": ["The couplings are from the energies of collinear orders, with the relaxed crystal held. 23 runs were made, in cells of up to 40 atoms. The k-meshes have 48 to 84 points.", "The Curie–Weiss temperature is much rougher than an ordering temperature, and can have the wrong sign where couplings compete.", "A coupling's neighbours are the number of such pairs that an atom of its first site has, on average.", "With the same couplings, quantum spins S would have mean-field and Curie–Weiss temperatures (S + 1)/S times as large as these classical ones.", "The values leave out spin–orbit coupling.", "The remaining notes are on the crystal's structure and ground state.", "The magnetic orders were compared without spin–orbit coupling, which is strong on Re, and can change which is lowest.", "r²SCAN can choose the wrong magnetic order, or give one to a crystal that really has none."], "caution": "The crystal's structure or ground state is in some doubt; see the notes after the results.", "structure": {"cell": {"a": 5.597, "b": 5.622, "c": 8.457, "alpha": 109.07, "beta": 101.81, "gamma": 101.42}, "sites": [["Na", "1a", 0, 0, 0], ["Na", "1f", 0.5, 0, 0.5], ["Na", "2i", 0.0916, 0.2003, 0.7018], ["Na", "2i", 0.2008, 0.4003, 0.4016], ["Na", "2i", 0.2994, 0.5777, 0.0959], ["Re", "2i", 0.3977, 0.8013, 0.7966], ["O", "2i", 0.1154, 0.6405, 0.8482], ["O", "2i", 0.1895, 0.8127, 0.5913], ["O", "2i", 0.3107, 0.0163, 0.2339], ["O", "2i", 0.3779, 0.1615, 0.9619], ["O", "2i", 0.4412, 0.4705, 0.6778]], "relaxed_in": "r²SCAN", "starting_structure": "a calculated one from the Open Quantum Materials Database"}, "values": {"curie_temperature_K": 29, "mean_field_temperature_K": 49, "curie_weiss_temperature_K": 49, "model_keeps_the_order": true, "magnon_bandwidth_meV": 47, "spin_wave_stiffness_meV_Å2": 73, "exchange_stiffness_pJ_per_m": 0.25, "mean_spins_with_what_they_induce_μB": {"Re": 1.0}, "chief_couplings": [{"pair": "Re–Re", "distance_Å": 3.24, "neighbours": 1, "J_meV": 6.01}, {"pair": "Re–Re", "distance_Å": 5.5, "neighbours": 1, "J_meV": 2.45}, {"pair": "Re–Re", "distance_Å": 5.54, "neighbours": 1, "J_meV": 2.23}, {"pair": "Re–Re", "distance_Å": 5.6, "neighbours": 2, "J_meV": 0.11}, {"pair": "Re–Re", "distance_Å": 5.62, "neighbours": 2, "J_meV": 0.49}, {"pair": "Re–Re", "distance_Å": 5.67, "neighbours": 1, "J_meV": 0.65}, {"pair": "Re–Re", "distance_Å": 6.33, "neighbours": 1, "J_meV": 0.06}, {"pair": "Re–Re", "distance_Å": 6.47, "neighbours": 1, "J_meV": 0.11}]}, "ground_state": {"method": "r²SCAN", "program": "dft", "energy_above_hull_meV_per_atom": 24, "magnetic_order": "ferromagnetic"}, "notes_on_the_results": {"notes": ["They are fitted to E = −Σ J e·e over pairs of unit vectors, so a positive J favours parallel spins. There are 11 couplings, out to 7.2 Å, which take in those of longer bonds. Of the couplings, 3 are too small to tell from none, and taken as none. The fit has no separate term for 2 bonds within that reach, the shortest at 6.47 Å, so their couplings are either missing or taken in by others. The fit misses the energies by 0.07 meV per spin, where those energies span 12 meV per spin.", "All of one atom's couplings add up to: Re +12.7 meV.", "In the model this order is stable against every small turn, so no spiral, canting or other order lies lower.", "The magnons are from linear spin-wave theory without anisotropy. Their stiffness is the geometric mean of three principal values that run from 39 to 170 meV Å².", "The remaining notes are on the crystal's structure and ground state.", "Without a U, the gap in r²SCAN of a compound with moments on an open d shell can be several times too narrow."]}, "run_times": {"this_property": ["r²SCAN single point, 23 runs (spin-polarised): from 6 s (20 atoms, 84 k-points) to 66 s (40 atoms, 48 k-points) on 16 vCPUs, summing to 11 min.", "UppASD, classical Heisenberg Monte Carlo temperature scan with the model's ground state and spin waves (2 spins and 10 couplings per cell, supercells of some thousands of spins): 16 s on 16 vCPUs (AMD EPYC).", "Together these used 3.0 vCPU-hours."]}}